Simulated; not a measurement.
{"formula": "Sc8As3Se4S", "space_group": "R-3m", "property": "orbital make-up of the electronic states", "method": {"name": "r²SCAN, with Löwdin's projections of the states", "program": "our DFT code", "known_error": "In our tests on 61 crystals, our DFT code and VASP agreed within 0.05 eV on a centre and 1 point on a share nine times in ten, but another choice of orbitals often changes a share by 10 to 60% of itself, and typically moves a centre by 0.1 eV, or by 0.3 for an early metal's d and 0.7 for a metal's p."}, "notes": ["Our DFT code projects the states on free atoms' orbitals, made orthogonal by Löwdin's method, and our own script averages over energy, so counts and shares are approximate.", "A shell's centre is the mean energy of the middle 80% of its filled states, over all its element's atoms, and its marks are the means around their 10% and 90% points. Its count includes its share of the bonds, so a formally empty shell has one too.", "Energies are from the Fermi level, and states are counted down to −17 eV. A shell may have gaps between its marks, so its centre is a mean and needn't be a level. Weight in a distant band can pull a mark far out, and the centre too.", "Densities of states are of both spins, and are converged to about 5%, except beside narrow peaks and in dips. Those at the Fermi level are averaged over about 0.1 eV, so beside a steep edge they take in its tail.", "The rest of the states lies in shells that aren't named, such as most elements' outer s, or in no orbital, as between the atoms. Most metals' empty p shells aren't projected on, so their neighbours' counts and shares take in part of that weight.", "The d shell of Sc is wide enough to take in part of the neighbours' states, so its weight in the filled states and at the Fermi level can be too high.", "These states are calculated without spin–orbit coupling, which would split Se 4p."], "values": {"filled_shells": {"Sc 3d": {"electrons_per_atom": 1.9, "centre_eV": -3.3, "lower_mark_eV": null, "upper_mark_eV": -0.3}, "As 4s": {"electrons_per_atom": 1.6, "centre_eV": -11.78, "lower_mark_eV": -12.1, "upper_mark_eV": -11.0}, "As 4p": {"electrons_per_atom": 4.1, "centre_eV": -3.6, "lower_mark_eV": -5.5, "upper_mark_eV": -2.6}, "Se 4p": {"electrons_per_atom": 4.8, "centre_eV": -4.89, "lower_mark_eV": -6.2, "upper_mark_eV": -3.4}, "S 3p": {"electrons_per_atom": 4.8, "centre_eV": -5.6, "lower_mark_eV": -6.5, "upper_mark_eV": -4.3}}, "states_at_the_fermi_level_per_eV_per_atom": 0.44, "mean_states_per_eV_per_atom_in_ranges_from_the_fermi_level": {"−1.5 to 0 eV": 0.21, "−0.3 to 0 eV": 0.4, "0 to 0.3 eV": 0.48, "0 to 1.5 eV": 0.95}, "shares_at_the_fermi_level_percent": {"Sc 3d": 87, "Se 4p": 4, "As 4p": 3, "S 3p": 1, "the rest": 6}, "states_at_the_fermi_level_per_eV_per_atom_of_its_element": {"Sc 3d": 0.76, "As 4s": 0.004, "As 4p": 0.059, "Se 4p": 0.068, "S 3p": 0.035}}, "structure": {"cell": {"a": 7.671, "c": 18.981}, "sites": [["Sc", "6c", 0, 0, 0.2452], ["Sc", "18h", 0.1651, 0.8349, 0.5773], ["As", "9d", 0.5, 0, 0.5], ["Se", "3a", 0, 0, 0], ["Se", "9e", 0.5, 0, 0], ["S", "3b", 0, 0, 0.5]], "relaxed_in": "r²SCAN", "starting_structure": "a calculated one from the Alexandria database"}, "ground_state": {"method": "r²SCAN", "program": "our DFT code", "energy_above_hull_meV_per_atom": 18, "magnetic_order": "none"}, "notes_on_the_results": {"notes": ["Part of Sc 3d lies far down, among the s bands, which pull its lower mark down to −8.6 eV, so that isn't given as a value.", "Within 1.5 eV of the Fermi level the density of states, per eV and atom and averaged over about 0.1 eV, is highest (1.88) at the upper end of that range. Within 1.5 eV of the Fermi level it is lowest (0.018) at the lower end of that range."]}, "run_times": {"this_property": ["Our DFT code, r²SCAN single point with density of states (16 atoms, 6×6×6 k-mesh, 11×11×11 k-mesh for the density of states): 38 s on 16 vCPUs (AMD EPYC)."]}}